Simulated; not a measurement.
{"formula": "BaRu4Si4", "space_group": "P4_2/n", "property": "optical response and colour of a metal", "method": {"name": "r²SCAN", "program": "dft", "known_error": "In our tests on 21 metals, its reflectance near 633 nm missed the measured one by 4 percentage points in the median, but by 19 to 28 in copper, TiN and AuAl₂, and in an earlier test by 38 in VN."}, "notes": ["The spectrum is that of independent particles, without local fields or spin–orbit coupling. The free electrons' damping isn't calculated, but taken as 0.1 eV. The transitions between bands are smeared by 0.1 eV, and their lifetimes, which would smooth peaks and dips, are left out.", "A reflectance is a flat surface's at normal incidence, and the colour is that of its mirror reflection in daylight. They and ε are means over polarisations. The film is free-standing and has that mean ε, and the sunlight is AM1.5G. The sphere is far smaller than the wavelength, and a value for a range is a mean over photon energy.", "The lowest plasmon is taken as the first energy at which ε₁ rises through zero with an ε₂ under 2, or under 5 if that zero is sharp. The strongest peak of energy loss can lie far higher. Over 8 eV ε₁ often grazes zero, so the plasmon can be many eV wide, and another zero could have counted. Its energy hasn't been tested against measurement."], "caution": "Some of these results are doubtful; see the notes after them.", "structure": {"origin_choice": 2, "cell": {"a": 8.193, "c": 4.578}, "sites": [["Ba", "2a", 0.25, 0.25, 0.25], ["Ru", "8g", 0.1179, 0.6254, 0.1643], ["Si", "8g", 0.0535, 0.9002, 0.1695]], "relaxed_in": "r²SCAN", "starting_structure": "a calculated one from the Alexandria database"}, "values": {"unscreened_plasma_energy_of_free_electrons_eV": 2.77, "least_unscreened_plasma_energy_over_polarisations_eV": 1.18, "polarisation_of_plasmon_and_onset": "along c", "lowest_plasmon_eV": 17.11, "interband_onset_eV": null, "reflectance_percent": {"450 nm": 42, "550 nm": 46, "633 nm": 46, "650 nm": 45}, "permittivity_at_633_nm": {"ε1": 9.0, "ε2": 17}, "interband_ε2": {"0.5 eV": 9.5, "0.75 eV": 10, "1 eV": 18, "1.25 eV": 20, "1.5 eV": 16, "2 eV": 17, "3 eV": 12, "5 eV": 9.4}, "colour_CIELAB": {"L*": 73, "a*": 0, "b*": 4, "C*": 4}, "sunlight_absorbed_by_an_opaque_piece_percent": 53, "daylight_through_a_10_nm_film_percent": 28, "width_of_hyperbolic_range_eV": 0.41, "absorption_of_a_small_sphere_in_water_um2_per_um3": {"400 to 700 nm": 13, "700 to 1350 nm": 5.7}, "mean_interband_ε2_from_800_to_2500_nm": 15}, "ground_state": {"method": "r²SCAN", "program": "dft", "energy_above_hull_meV_per_atom": 96, "magnetic_order": "none"}, "notes_on_the_results": {"notes": ["The free electrons' plasma energy is 2.77 eV (1.2 across c and 4.5 along c). The plasmon is given for light polarised along c, where the crystal conducts best. That polarisation's ε₁ first rises through zero at 1.22 eV, but with an ε₂ of 9.7 that is too damped to count as a plasmon. The lowest zero that is sharp, or has little loss, is the plasmon at 17.11 eV.", "Up to 8 eV, the mean ε₂ of the transitions between bands has a local peak of 21 at 1.3 eV. For light polarised along c, the ε₂ of the transitions between bands is already over 1 at 0.3 eV, the lowest energy that is looked at, so no onset is given. A clear window, in which it stays under 1 just above the plasmon, is looked for only where the plasmon lies under 5 eV.", "At 633 nm, depending on the polarisation, it reflects 49% across c and 40% along c, a contrast of 10 points by the unrounded values.", "The absorption of a small sphere of it in water has no strong, clear peak between 0.5 and 5 eV, but rises to 44 μm² per μm³ by 5 eV. The sphere's plasmon needs ε₁ near −3.5 and a small ε₂.", "From 0.42 eV to 0.83 eV the crystal is hyperbolic: ε₁ is negative for one polarisation and positive for another, and in both larger in size than ε₂. The loss matters least at 0.50 eV, where ε is 16 + 7.7i across c and −64 + 31i along c. Its lower end is set by the positive ε₁, and just beyond it ε is 10 + 11i across c. Its upper end is set by the negative ε₁, and just beyond it ε is −15 + 16i along c.", "Its free electrons move almost only along one direction. Such a metal often opens a gap by a Peierls distortion, which needs a larger cell or less symmetry than the relaxation allows."]}, "run_times": {"this_property": ["r²SCAN single point with independent-particle optics (18 atoms, 192 k-points, 96-point k-mesh for the optics, 233 bands, k·p interpolation between the k-points): 41 s on 16 vCPUs (Intel Xeon)."]}}